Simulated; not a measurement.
{"formula": "LaAu5S4", "space_group": "P-1", "property": "refractive index and optical absorption", "method": {"name": "r²SCAN by independent particles, moved to HSE06's gap, without excitons, local fields, phonons or spin–orbit coupling", "program": "dft", "known_error": "In our tests on 54 crystals with direct gaps over 1.2 eV, it missed the refractive index measured below the gap by 3% on average, while Abbe numbers were about a quarter too high, and absorption near the edge was often only half the measured."}, "notes": ["If p, d or f levels of Au form a band edge, spin–orbit coupling mixes them, which can shrink the spread between polarisations. r²SCAN misplaces the f levels of La, so the transitions from or to them are unreliable.", "The onsets share the error of HSE06's gap. In our tests on 150 semiconductors to which it gave 1 to 4 eV, HSE06 missed the measured gap by 0.3 eV on average, and was up to about 1 eV too narrow in ionic ones.", "Coordinates of k are in the reciprocal axes of the conventional cell.", "The remaining notes are on the crystal's structure and ground state.", "The gap in r²SCAN is typically 20 to 30% too narrow, by our tests.", "With spin–orbit coupling a gap in r²SCAN is usually too narrow, so it needn't be nearer the real one than the gap without."], "caution": "Some of these results are doubtful; see the notes after them.", "values": {"refractive_index_at_long_wavelengths": 2.96, "electronic_permittivity": 8.73, "refractive_index_at_589_nm": 3.59, "refractive_index_at_589_nm_by_polarisation": {"at 33° from c": 3.27, "at 47° from b": 3.42, "at 49° from a": 4.03}, "birefringence_at_long_wavelengths": 0.169, "birefringence_at_589_nm": 0.757, "abbe_number": null, "onset_of_direct_absorption_at_1_per_μm_eV": 1.78, "onset_above_band_gap_eV": 0.15, "onset_of_direct_absorption_at_10_per_μm_eV": 2.24, "direct_absorption_at_589_nm_per_μm": 4.8, "efficiency_of_an_ideal_solar_cell_0.5_μm_thick_by_direct_absorption_percent": 24.2}, "structure": {"cell": {"a": 4.51, "b": 7.112, "c": 7.604, "alpha": 74.98, "beta": 88.55, "gamma": 86.12}, "sites": [["La", "1a", 0, 0, 0], ["Au", "1b", 0, 0, 0.5], ["Au", "2i", 0.1697, 0.5159, 0.7952], ["Au", "2i", 0.4412, 0.2674, 0.5114], ["S", "2i", 0.1875, 0.2289, 0.2496], ["S", "2i", 0.4939, 0.2425, 0.8207]], "relaxed_in": "r²SCAN", "starting_structure": "a calculated one from the Alexandria database"}, "ground_state": {"method": "r²SCAN", "program": "dft", "energy_above_hull_meV_per_atom": 89, "magnetic_order": "none"}, "notes_on_the_results": {"notes": ["Every transition is moved up by 0.41 eV, which makes the least direct gap 1.77 eV, as in HSE06. The band gap in HSE06 is 1.62 eV, and without phonons nothing is absorbed between the two.", "The transition across r²SCAN's least direct gap, at the zone-boundary point k = (0, 0.5, 0.5), is allowed: its Kane energy 2|p|²/m is 1.19 eV, as a mean over polarisations.", "Some polarisation reaches 1 per μm at 1.77 eV, and at 2.18 eV all of them do, a spread of 0.41 eV. The first polarisation lies at 33° from a and the last at 49° from b, 81° apart.", "Up to 9 eV, the mean ε₂, smoothed by 0.1 eV, has peaks of 8.9 at 3.2 eV and 9.2 at 4.2 eV.", "Light of 589 nm lies above the direct gap, so the index there is the real part of a complex one, which we haven't tested and which can change fast with the wavelength. The mean index rises by 0.3645 from 656 to 486 nm, for an Abbe number of 7.1, which doesn't count, since the crystal absorbs at or near those wavelengths.", "Sunlight (AM1.5G) offers 24.7 mA/cm² above the band gap of 1.62 eV, of which a film 500 nm thick on a mirror, with no reflection at its front, absorbs 19.9 by direct transitions. With only the radiative loss of a perfect absorber with that gap, a film's efficiency would be 24.2%.", "Spin–orbit coupling, which is left out, narrows the least direct gap by 0.11 eV, and may move the onsets by as much."]}, "run_times": {"this_property": ["HSE06 single point with band energies (10 atoms, 72 k-points, bands at 6 k-points): 38 s on 16 vCPUs (AMD EPYC).", "r²SCAN single point with independent-particle optics (10 atoms, 72 k-points, 121 bands, k·p interpolation between the k-points): 78 s on 4 vCPUs (AMD EPYC).", "r²SCAN single point with independent-particle optics (10 atoms, 72 k-points, 1 k-point for the optics, 28 empty bands): 25 s on 4 vCPUs (AMD EPYC).", "Together these used 17 vCPU-minutes."]}}